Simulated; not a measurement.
{"formula": "FeScO3", "space_group": "R3c", "property": "band gap", "method": {"name": "HSE06, without phonons or spin–orbit coupling", "program": "dft", "known_error": "In our tests on 44 magnetic insulators of 3d metals, HSE06 missed the measured gap, mostly an edge of absorption, by 0.7 eV on average, and was usually too wide."}, "notes": ["HSE06's band edges were sought on its k-mesh, at points where the ground state's bands lie at or near their edges, and where its own levels pointed to a narrower gap. So a place that symmetry doesn't fix is usually taken from those bands, and is only rough.", "Excitations within a partly filled d shell can absorb light far below this gap.", "Coordinates of k are in the reciprocal axes of the conventional cell.", "The remaining notes are on the crystal's structure and ground state.", "The measured crystal that matches it was made under high pressure, and may be only metastable at normal pressure.", "Another structure of this formula, one from the Materials Project in space group P6_3cm, lies 8 meV per atom below the crystal.", "A real form can lie above another if it is made at high pressure or temperature. DFT can also misrank two forms, as r²SCAN puts rutile above anatase, and hcp Co above bcc.", "r²SCAN+U can choose the wrong magnetic order, or give one to a crystal that really has none."], "structure": {"cell": {"a": 5.202, "c": 13.935}, "sites": [["Fe", "6a", 0, 0, 0], ["Sc", "6a", 0, 0, 0.2113], ["O", "18b", 0.0194, 0.3104, 0.1036]], "relaxed_in": "r²SCAN+U (U = 2.5 eV on Fe)", "starting_structure": "a measured one from the Crystallography Open Database"}, "values": {"band_gap_eV": 3.99, "gap_type": "indirect", "valence_top_at": "near k = (0.34, 0, 0.55)", "conduction_bottom_at": "zone-boundary point k = (0, 0.5, 1)", "least_direct_gap_eV": 4.08, "least_direct_gap_at": "near k = (0.21, 0.22, 0.45)", "sizes_of_the_largest_moments_within_atomic_spheres_μB": {"Fe": 3.96}}, "measured": ["Measured: ordered moment 3.71 μB (for Fe, roughly, at 5 K).", "Measured: ordered moment 3.71 μB (for Fe, 5 K, neutron powder diffraction)."], "ground_state": {"method": "r²SCAN+U", "program": "dft", "energy_above_hull_meV_per_atom": 31, "band_gap_eV": 2.97, "magnetic_order": "antiferromagnetic"}, "run_times": {"this_property": ["HSE06 single point with band energies (10 atoms, 4×4×4 k-mesh, bands at 4 k-points, spin-polarised): 60 s on 16 vCPUs (AMD EPYC)."]}}